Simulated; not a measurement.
{"formula": "Cs2Cu3PdF12", "space_group": "R-3m", "property": "a calculation that gave no result", "of": {"calculation": "magnetocrystalline anisotropy", "settings": {"functional": "r2SCAN", "self-consistent": false}}, "method": {"name": "magnetocrystalline anisotropy, for the crystal as relaxed in r²SCAN+U (U = 3 eV on Cu)", "program": "dft"}, "notes": ["The remaining notes are on the crystal's structure and ground state.", "In our tests on five chlorides and bromides, the gap in r²SCAN with a U was up to 1.5 eV too narrow. We have tested no fluoride, whose gap may be several eV too narrow.", "r²SCAN+U can choose the wrong magnetic order, or give one to a crystal that really has none.", "Where Cu is beyond divalent, the gap and the moments can be false: r²SCAN with a U gave both to LaCuO₃, whose films are paramagnetic metals (Wang et al., arXiv:2504.07369, 2025)."], "caution": "The crystal's structure or ground state is in some doubt; see the notes after the results.", "structure": {"cell": {"a": 7.08, "c": 19.836}, "sites": [["Cs", "6c", 0, 0, 0.3883], ["Cu", "9d", 0.5, 0, 0.5], ["Pd", "3a", 0, 0, 0], ["F", "18h", 0.1302, 0.8698, 0.1865], ["F", "18h", 0.1302, 0.8698, 0.9459]], "relaxed_in": "r²SCAN+U (U = 3 eV on Cu)", "starting_structure": "a calculated one from the Alexandria database"}, "ground_state": {"method": "r²SCAN+U", "program": "dft", "energy_above_hull_meV_per_atom": 0, "magnetic_order": "antiferromagnetic"}, "notes_on_the_results": {"notes": ["The anisotropy is not settled, since second variation couldn't be solved, and self-consistent runs alone aren't made for an order of so low a symmetry. The finest k-mesh has 18 points, with a smearing of 0.05 eV.", "The remaining notes are on the crystal's structure and ground state.", "In its magnetic order, a distortion shifts atoms by up to 0.02 Å, which is averaged out in the structure that is given."]}, "run_times": {"this_calculation": ["r²SCAN single point with force-theorem magnetic anisotropy, stopped by an error (36 atoms, 18 k-points, spin-polarised): 6.2 min on 16 vCPUs (Intel Xeon).", "r²SCAN single point (36 atoms, 18 k-points, spin-polarised): 47 s on 16 vCPUs (Intel Xeon).", "pymatgen, Ewald sums of magnetic dipoles: 2 s on 4 vCPUs (AMD EPYC).", "Together these used 1.9 vCPU-hours."]}}